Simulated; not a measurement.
{"material": "VPd₂ on β-Ga₂O₃(010)", "family": "contacts to zinc oxide and gallium oxide", "design": {"semiconductor": "beta-Ga2O3", "face": "(010)", "contact": "VPd2"}, "name": "VPd₂ on β-Ga₂O₃(010)", "semiconductor": "beta-Ga2O3", "semiconductor_face": "(010)", "contact": "VPd2", "contact_structure": "relaxed from COD 1523676", "contact_space_group": "Immm", "spin": "none, so any magnetic order is left out", "terminating_element": null, "segregated_element": null, "method": "Periodic cells of alternating semiconductor and contact, each with two interfaces and its own orientation of the contact, which takes the strain. The learned potential PET-MAD chose each cell's endings and arrangement. The DFT code then relaxed all but the semiconductor's middle in r²SCAN (PAW, 480 eV). A barrier joins r²SCAN's Fermi level to the bulk's HSE06 band edges through the electrostatic potential in that middle. It and the interface energy are means of the cell's two interfaces. The interface energy is against the bulk semiconductor and the strained contact, whose strain energy is the learned potential's, at the chemical potentials given, which are in the middle of any range that is left free, and against the pure element for any added atoms. That with no reservoir has each cell at the potentials that favour it least, of those that the two crystals allow. A relaxation has settled once its forces are under 0.12 eV/Å and the next step promises under 0.03 eV, or once they are under 0.35 eV/Å and two steps have gained under 0.03 eV.", "check_against_measurements": {"summary": "This method failed its comparison with measurements on such contacts. Against published electron barriers of 28 contacts on ZnO and β-Ga₂O₃, it was 0.57 eV off (root mean square), and 0.28 eV too low on average. The difference between two contacts was 0.75 eV off, which is worse than the 0.25 eV of predicting none, as it makes barriers vary with the metal far more than measured ones do. Compounds and interface energies are unchecked. That comparison came before the search was made to favour stoichiometric faces, and a rerun of most of its cases was still worse than predicting none. The calculated gaps of ZnO and β-Ga₂O₃ are only 2.50 and 4.19 eV, against a measured 3.35 (as quoted in Allen's thesis, University of Canterbury, 2008) and 4.88 (as quoted by Mock et al., Physical Review B 96, 245205, 2017), so hole barriers are probably too low. So these values are this method's, and aren't known to be a real contact's.", "properties": {}}, "notes": ["with one cell, the barrier is that of the arrangement found, and another search could give a different one", "every interface is clean and at 0 K; the search lets the outer 3 to 4 Å of each crystal mix, which for a reactive metal can take up most or all of the contact, as that may be only 11 Å thick", "the search is short and can miss the lowest arrangement, and the barriers have no image lowering or band bending", "the k-mesh is shifted to leave out the zone's centre, so states at a band's very edge aren't sampled; a negative barrier means that the Fermi level lies in the band, and its size is rough", "in choosing the cells, any more or less O than a stoichiometric face has was priced at whichever end of the semiconductor's range of chemical potentials favours it least"], "caution": "Some of these results are doubtful; see the notes after them.", "electron_barrier_eV": 0.25, "hole_barrier_eV": 3.93, "hse06_band_gap_eV": 4.19, "interface_energy_J_per_m2": 0.94, "interface_energy_with_no_reservoir_J_per_m2": 1.04, "values_are": "means over the cells", "cells_without_a_result": 0, "barrier_standard_error_eV": 0.27, "barrier_standard_error_is": "from the 0.27 eV by which such a contact's cells usually scatter", "chemical_potentials_against_the_elements_eV": {"Ga": -2.61, "O": -1.74, "V": -0.42, "Pd": -0.21}, "cells": [{"contact_face": "(001)", "contact_strains_percent": [6.8, 5.2], "area_angstrom2": 69.1, "formula": "Ga56O84Pd36V20", "electron_barrier_eV": 0.25, "hole_barrier_eV": 3.93, "interface_energy_J_per_m2": 0.94, "k_mesh": [6, 2, 1], "largest_force_eV_per_angstrom": 0.106, "relaxation_settled": true, "thickest_mixed_layer_angstrom": 0.0, "contact_atoms": 56, "contact_atoms_over_3.6_angstrom_from_the_semiconductors": 32, "structure_from_the_learned_potential": {"lattice_angstrom": [[5.808, 0.0, 0.0], [2.884, 11.902, 0.0], [-0.039, 3.968, 33.905]], "species": ["Pd", "Pd", "Pd", "Pd", "Pd", "Pd", "Pd", "Pd", "Pd", "Pd", "Pd", "Pd", "V", "V", "V", "V", "Ga", "Ga", "O", "O", "O", "O", "O", "O", "Ga", "Ga", "O", "O", "O", "O", "Ga", "Ga", "O", "O", "Ga", "Ga", "O", "O", "Ga", "Ga", "O", "O", "O", "O", "Ga", "Ga", "Ga", "Ga", "Ga", "Ga", "O", "O", "O", "O", "O", "O", "Ga", "Ga", "Ga", "Ga", "O", "O", "O", "O", "O", "O", "Ga", "Ga", "Ga", "Ga", "O", "O", "O", "O", "O", "O", "Ga", "Ga", "Ga", "Ga", "O", "O", "O", "O", "O", "O", "Ga", "Ga", "Ga", "Ga", "O", "O", "O", "O", "O", "O", "Ga", "Ga", "Ga", "Ga", "O", "O", "O", "O", "O", "O", "Ga", "Ga", "Ga", "Ga", "O", "O", "O", "O", "O", "O", "Ga", "Ga", "Ga", "Ga", "O", "O", "O", "O", "O", "O", "Ga", "Ga", "Ga", "Ga", "O", "O", "O", "O", "O", "O", "Ga", "Ga", "Ga", "Ga", "O", "O", "O", "O", "O", "O", "O", "O", "Ga", "Ga", "O", "O", "O", "O", "Ga", "Ga", "V", "V", "V", "V", "Pd", "Pd", "Pd", "Pd", "Pd", "Pd", "Pd", "Pd", "Pd", "Pd", "Pd", "Pd", "V", "V", "V", "V", "V", "V", "Pd", "Pd", "Pd", "Pd", "Pd", "Pd", "Pd", "Pd", "Pd", "Pd", "Pd", "Pd", "V", "V", "V", "V", "V", "V"], "cartesian_positions_angstrom": [[5.8, 11.894, -14.491], [8.704, 11.891, -14.452], [5.789, 7.892, -14.43], [2.921, 3.997, -14.425], [2.869, 7.919, -14.405], [5.839, 3.981, -14.398], [4.373, 1.974, -13.114], [4.34, 9.912, -13.118], [7.167, 9.943, -13.036], [1.548, 1.942, -13.037], [4.352, 5.947, -12.992], [7.26, 5.95, -12.974], [5.785, 11.888, -11.993], [8.702, 11.89, -11.986], [2.972, 3.976, -11.951], [5.728, 7.91, -11.951], [2.923, 6.811, -10.98], [5.777, 5.09, -10.982], [4.316, 0.265, -10.696], [4.384, 11.651, -10.678], [4.22, 3.895, -10.629], [4.477, 8.01, -10.627], [7.145, 7.905, -10.551], [1.552, 3.996, -10.553], [7.459, 9.813, -10.563], [1.238, 2.083, -10.566], [2.909, 6.042, -9.222], [5.788, 5.858, -9.222], [6.006, 9.809, -9.136], [2.689, 2.091, -9.136], [4.295, 1.182, -9.086], [4.398, 10.715, -9.08], [5.93, 1.983, -9.069], [2.764, 9.914, -9.063], [2.933, 4.142, -9.027], [5.756, 7.757, -9.028], [4.3, 0.071, -7.623], [4.396, 11.83, -7.621], [2.91, 7.036, -7.659], [5.779, 4.865, -7.659], [4.178, 3.97, -7.598], [4.512, 7.932, -7.599], [7.123, 7.993, -7.597], [1.567, 3.907, -7.597], [7.321, 10.026, -7.554], [1.371, 1.874, -7.556], [4.344, 10.822, -6.061], [4.347, 1.08, -6.063], [2.974, 4.089, -6.039], [5.717, 7.812, -6.04], [2.734, 9.943, -6.084], [5.957, 1.958, -6.086], [5.929, 9.834, -6.103], [2.762, 2.066, -6.102], [2.858, 6.017, -6.116], [5.838, 5.884, -6.117], [5.802, 4.873, -4.557], [2.89, 7.029, -4.557], [7.328, 10.013, -4.557], [1.364, 1.888, -4.557], [4.192, 3.996, -4.557], [4.5, 7.906, -4.557], [1.58, 3.888, -4.557], [7.111, 8.013, -4.557], [4.309, 0.045, -4.557], [4.382, 11.857, -4.557], [4.339, 10.824, -3.038], [4.352, 1.078, -3.038], [2.982, 4.062, -3.038], [5.709, 7.839, -3.038], [2.729, 9.947, -3.038], [5.962, 1.955, -3.038], [5.926, 9.839, -3.038], [2.766, 2.062, -3.038], [2.847, 5.996, -3.038], [5.844, 5.906, -3.038], [5.802, 4.873, -1.519], [2.89, 7.029, -1.519], [7.328, 10.013, -1.519], [1.364, 1.888, -1.519], [4.192, 3.996, -1.519], [4.5, 7.906, -1.519], [1.58, 3.888, -1.519], [7.111, 8.013, -1.519], [4.309, 0.045, -1.519], [4.382, 11.857, -1.519], [4.339, 10.824, 0.0], [4.352, 1.078, 0.0], [2.982, 4.062, 0.0], [5.709, 7.839, 0.0], [2.729, 9.947, 0.0], [5.962, 1.955, 0.0], [5.926, 9.839, 0.0], [2.766, 2.062, 0.0], [2.847, 5.996, 0.0], [5.844, 5.906, 0.0], [5.802, 4.873, 1.519], [2.89, 7.029, 1.519], [7.328, 10.013, 1.519], [1.364, 1.888, 1.519], [4.192, 3.996, 1.519], [4.5, 7.906, 1.519], [1.58, 3.888, 1.519], [7.111, 8.013, 1.519], [4.309, 0.045, 1.519], [4.382, 11.857, 1.519], [4.339, 10.824, 3.038], [4.352, 1.078, 3.038], [2.982, 4.062, 3.038], [5.709, 7.839, 3.038], [2.729, 9.947, 3.038], [5.962, 1.955, 3.038], [5.926, 9.839, 3.038], [2.766, 2.062, 3.038], [2.847, 5.996, 3.038], [5.844, 5.906, 3.038], [5.802, 4.873, 4.557], [2.89, 7.029, 4.557], [7.328, 10.013, 4.557], [1.364, 1.888, 4.557], [4.192, 3.996, 4.557], [4.5, 7.906, 4.557], [1.58, 3.888, 4.557], [7.111, 8.013, 4.557], [4.309, 0.045, 4.557], [4.382, 11.857, 4.557], [4.328, 10.838, 6.109], [4.362, 1.063, 6.111], [2.977, 4.077, 6.032], [5.715, 7.827, 6.031], [2.731, 9.924, 6.085], [5.959, 1.978, 6.084], [5.918, 9.86, 6.075], [2.772, 2.042, 6.077], [2.839, 6.021, 6.113], [5.858, 5.883, 6.108], [1.401, 1.81, 7.515], [7.289, 10.092, 7.516], [2.838, 7.134, 7.575], [5.857, 4.768, 7.566], [4.222, 3.97, 7.546], [4.474, 7.93, 7.55], [7.041, 8.046, 7.603], [1.655, 3.858, 7.609], [4.323, 11.813, 7.687], [4.371, 0.089, 7.69], [5.898, 9.945, 9.029], [2.794, 1.955, 9.032], [5.597, 8.03, 9.043], [3.113, 3.86, 9.048], [5.934, 2.057, 9.101], [2.756, 9.844, 9.106], [5.838, 5.715, 9.152], [2.847, 6.24, 9.193], [4.313, 11.038, 9.448], [4.379, 0.857, 9.452], [1.371, 1.959, 10.433], [7.317, 9.921, 10.438], [1.426, 5.942, 10.478], [4.353, 5.934, 10.47], [5.786, 11.894, 11.451], [2.878, 11.896, 11.471], [5.871, 7.9, 11.524], [2.807, 3.993, 11.522], [5.787, 3.958, 11.604], [2.89, 7.924, 11.613], [4.36, 9.931, 12.889], [4.315, 1.962, 12.886], [1.429, 1.937, 12.909], [7.252, 9.952, 12.916], [4.341, 5.945, 12.937], [1.432, 5.943, 12.974], [5.743, 7.96, 14.234], [2.905, 7.939, 14.227], [8.681, 11.887, 14.226], [5.757, 3.943, 14.223], [5.774, 11.888, 14.207], [2.928, 3.926, 14.222], [4.341, 5.957, 15.565], [7.234, 5.96, 15.583], [7.231, 9.913, 15.555], [4.352, 1.954, 15.528], [4.324, 9.923, 15.533], [1.435, 1.969, 15.544], [5.775, 7.953, 16.864], [2.884, 7.939, 16.846], [8.687, 11.886, 16.856], [5.786, 3.951, 16.824], [5.778, 11.897, 16.836], [2.892, 3.95, 16.805], [7.229, 9.912, 18.18], [4.316, 9.912, 18.161], [1.405, 1.963, 18.158], [7.179, 5.972, 18.165], [4.369, 1.94, 18.154], [4.36, 5.953, 18.167]]}, "structure_relaxed_in_r2scan": {"lattice_angstrom": [[5.808, 0.0, 0.0], [2.884, 11.902, 0.0], [-0.023, 3.96, 33.899]], "species": ["Pd", "Pd", "Pd", "Pd", "Pd", "Pd", "Pd", "Pd", "Pd", "Pd", "Pd", "Pd", "V", "V", "V", "V", "Ga", "Ga", "O", "O", "O", "O", "O", "O", "Ga", "Ga", "O", "O", "O", "O", "Ga", "Ga", "O", "O", "Ga", "Ga", "O", "O", "Ga", "Ga", "O", "O", "O", "O", "Ga", "Ga", "Ga", "Ga", "Ga", "Ga", "O", "O", "O", "O", "O", "O", "Ga", "Ga", "Ga", "Ga", "O", "O", "O", "O", "O", "O", "Ga", "Ga", "Ga", "Ga", "O", "O", "O", "O", "O", "O", "Ga", "Ga", "Ga", "Ga", "O", "O", "O", "O", "O", "O", "Ga", "Ga", "Ga", "Ga", "O", "O", "O", "O", "O", "O", "Ga", "Ga", "Ga", "Ga", "O", "O", "O", "O", "O", "O", "Ga", "Ga", "Ga", "Ga", "O", "O", "O", "O", "O", "O", "Ga", "Ga", "Ga", "Ga", "O", "O", "O", "O", "O", "O", "Ga", "Ga", "Ga", "Ga", "O", "O", "O", "O", "O", "O", "Ga", "Ga", "Ga", "Ga", "O", "O", "O", "O", "O", "O", "O", "O", "Ga", "Ga", "O", "O", "O", "O", "Ga", "Ga", "V", "V", "V", "V", "Pd", "Pd", "Pd", "Pd", "Pd", "Pd", "Pd", "Pd", "Pd", "Pd", "Pd", "Pd", "V", "V", "V", "V", "V", "V", "Pd", "Pd", "Pd", "Pd", "Pd", "Pd", "Pd", "Pd", "Pd", "Pd", "Pd", "Pd", "V", "V", "V", "V", "V", "V"], "cartesian_positions_angstrom": [[5.779, 11.91, -14.488], [8.694, 11.9, -14.424], [5.789, 7.863, -14.412], [2.911, 4.068, -14.41], [2.844, 7.902, -14.384], [5.846, 4.026, -14.389], [4.359, 1.999, -13.152], [4.336, 9.9, -13.156], [7.157, 9.948, -13.012], [1.537, 2.007, -13.032], [4.351, 5.961, -12.949], [7.252, 5.96, -12.923], [5.747, 11.899, -12.006], [8.756, 11.906, -11.965], [2.986, 4.018, -11.954], [5.716, 7.899, -11.949], [2.94, 6.818, -10.961], [5.757, 5.085, -10.967], [4.296, 0.46, -10.783], [4.408, 11.43, -10.73], [4.221, 3.872, -10.592], [4.477, 8.03, -10.589], [7.154, 7.89, -10.511], [1.544, 4.011, -10.518], [7.498, 9.785, -10.583], [1.195, 2.122, -10.582], [2.914, 6.027, -9.201], [5.781, 5.87, -9.203], [6.022, 9.793, -9.082], [2.674, 2.1, -9.092], [4.289, 1.204, -9.109], [4.405, 10.672, -9.068], [5.924, 2.001, -9.036], [2.764, 9.894, -9.033], [2.942, 4.128, -9.037], [5.758, 7.766, -9.035], [4.3, 0.074, -7.638], [4.392, 11.824, -7.623], [2.911, 7.026, -7.658], [5.784, 4.87, -7.659], [4.18, 3.98, -7.58], [4.514, 7.921, -7.581], [7.122, 7.98, -7.555], [1.573, 3.916, -7.56], [7.321, 10.025, -7.564], [1.37, 1.873, -7.567], [4.344, 10.827, -6.074], [4.348, 1.069, -6.085], [2.972, 4.084, -6.06], [5.721, 7.814, -6.059], [2.728, 9.963, -6.069], [5.964, 1.935, -6.07], [5.931, 9.842, -6.074], [2.761, 2.056, -6.075], [2.861, 6.014, -6.098], [5.832, 5.884, -6.1], [5.802, 4.873, -4.557], [2.89, 7.029, -4.557], [7.328, 10.013, -4.557], [1.364, 1.888, -4.557], [4.192, 3.996, -4.557], [4.5, 7.906, -4.557], [1.58, 3.888, -4.557], [7.111, 8.013, -4.557], [4.309, 0.045, -4.557], [4.382, 11.857, -4.557], [4.339, 10.824, -3.038], [4.352, 1.078, -3.038], [2.982, 4.062, -3.038], [5.709, 7.839, -3.038], [2.729, 9.947, -3.038], [5.962, 1.955, -3.038], [5.926, 9.839, -3.038], [2.766, 2.062, -3.038], [2.847, 5.996, -3.038], [5.844, 5.906, -3.038], [5.802, 4.873, -1.519], [2.89, 7.029, -1.519], [7.328, 10.013, -1.519], [1.364, 1.888, -1.519], [4.192, 3.996, -1.519], [4.5, 7.906, -1.519], [1.58, 3.888, -1.519], [7.111, 8.013, -1.519], [4.309, 0.045, -1.519], [4.382, 11.857, -1.519], [4.339, 10.824, 0.0], [4.352, 1.078, 0.0], [2.982, 4.062, 0.0], [5.709, 7.839, 0.0], [2.729, 9.947, 0.0], [5.962, 1.955, 0.0], [5.926, 9.839, 0.0], [2.766, 2.062, 0.0], [2.847, 5.996, 0.0], [5.844, 5.906, 0.0], [5.802, 4.873, 1.519], [2.89, 7.029, 1.519], [7.328, 10.013, 1.519], [1.364, 1.888, 1.519], [4.192, 3.996, 1.519], [4.5, 7.906, 1.519], [1.58, 3.888, 1.519], [7.111, 8.013, 1.519], [4.309, 0.045, 1.519], [4.382, 11.857, 1.519], [4.339, 10.824, 3.038], [4.352, 1.078, 3.038], [2.982, 4.062, 3.038], [5.709, 7.839, 3.038], [2.729, 9.947, 3.038], [5.962, 1.955, 3.038], [5.926, 9.839, 3.038], [2.766, 2.062, 3.038], [2.847, 5.996, 3.038], [5.844, 5.906, 3.038], [5.802, 4.873, 4.557], [2.89, 7.029, 4.557], [7.328, 10.013, 4.557], [1.364, 1.888, 4.557], [4.192, 3.996, 4.557], [4.5, 7.906, 4.557], [1.58, 3.888, 4.557], [7.111, 8.013, 4.557], [4.309, 0.045, 4.557], [4.382, 11.857, 4.557], [4.33, 10.841, 6.122], [4.362, 1.058, 6.122], [2.976, 4.075, 6.05], [5.711, 7.828, 6.054], [2.728, 9.94, 6.066], [5.962, 1.965, 6.068], [5.92, 9.87, 6.046], [2.771, 2.027, 6.041], [2.838, 6.026, 6.109], [5.85, 5.877, 6.1], [1.404, 1.816, 7.522], [7.293, 10.078, 7.523], [2.824, 7.144, 7.591], [5.862, 4.725, 7.547], [4.219, 3.952, 7.521], [4.459, 7.945, 7.522], [7.021, 8.051, 7.572], [1.669, 3.842, 7.561], [4.319, 11.822, 7.678], [4.373, 0.075, 7.677], [5.889, 9.961, 8.999], [2.804, 1.94, 8.994], [5.536, 8.073, 9.067], [3.144, 3.837, 9.069], [5.935, 2.078, 9.072], [2.76, 9.824, 9.075], [5.865, 5.487, 9.203], [2.828, 6.394, 9.262], [4.294, 11.039, 9.444], [4.397, 0.868, 9.438], [1.366, 1.952, 10.434], [7.33, 9.969, 10.435], [1.383, 5.944, 10.492], [4.415, 5.956, 10.452], [5.784, 11.904, 11.405], [2.877, 11.91, 11.43], [5.889, 7.961, 11.515], [2.817, 3.999, 11.499], [5.795, 3.947, 11.645], [2.894, 7.946, 11.631], [4.375, 9.968, 12.87], [4.299, 1.941, 12.872], [1.44, 1.901, 12.892], [7.253, 10.01, 12.897], [4.354, 5.965, 12.912], [1.438, 5.953, 12.973], [5.747, 7.977, 14.235], [2.927, 7.965, 14.208], [8.692, 11.911, 14.232], [5.715, 3.937, 14.212], [5.779, 11.891, 14.216], [2.98, 3.948, 14.216], [4.346, 5.972, 15.566], [7.228, 5.98, 15.607], [7.233, 9.928, 15.552], [4.362, 1.944, 15.537], [4.322, 9.945, 15.529], [1.438, 1.964, 15.548], [5.767, 7.986, 16.847], [2.886, 7.962, 16.833], [8.691, 11.887, 16.854], [5.789, 3.953, 16.821], [5.783, 11.898, 16.831], [2.901, 3.949, 16.777], [7.239, 9.923, 18.166], [4.314, 9.93, 18.15], [1.414, 1.951, 18.168], [7.141, 5.99, 18.166], [4.368, 1.961, 18.151], [4.429, 5.981, 18.183]]}}], "notes_on_the_results": {"notes": ["at electron barriers under 0.31 eV the Fermi level is inside r²SCAN's own conduction band, whose electrons may hold the barrier up", "the search could add or remove atoms at the chemical potentials given, as if from a reservoir, and the interface energy includes what that gained; had the two crystals been their only source, with pure elements left over, the same cells would give 1.04 J/m², or less if those elements reacted in turn", "the valence edge is the highest level on the k-mesh, without spin–orbit coupling, so the gap and the hole barrier may be a little over this method's converged values"]}, "run_times": ["structure search with the learned potential PET-MAD (196 atoms): 919 s on 16 vCPUs (AMD EPYC).", "r²SCAN relaxation (196 atoms): 706 s on 16 vCPUs (Intel Xeon).", "r²SCAN single point (196 atoms): 639 s on 16 vCPUs (AMD EPYC)."]}